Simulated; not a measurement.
{"fragment": "IrCl", "formula": "IrCl", "covered_by": "N*, 4 in the cell, or 3.9 a nm²", "face": "Ir(111)", "about": "Part of a network of reactions for the thermal atomic layer deposition of Ir on itself. The slab was cut from the crystal at rev-vdW-DF2's lattice (a = 3.859 Å), and is 11.1 Å thick, with its lowest 67% of atoms held. In rev-vdW-DF2's tests of this slab with Cl, CO and an adatom, a finer k-mesh than the energies' moved an energy of adsorption by up to 0.02 eV (1.0%), a wider cell (where the site was the same) by 0.05 eV (2.3%), and more held layers by 0.06 eV (2.9%), where the percentages are of those energies' mean size.", "method": "Plane-wave PAW DFT in our DFT code. rev-vdW-DF2 made the structures and vibrations, from starts that learned potentials proposed, and r²SCAN+rVV10, optB88-vdW and RPBE are single points on those structures. optB88-vdW is close kin to rev-vdW-DF2, so their agreement shows little. RPBE has no dispersion, so it binds large fragments too weakly, to the slab and to each other. A star marks what is adsorbed. Energies are electronic, with no zero-point energy unless they say so. PET-MAD ran with D3 dispersion. The slab is Ir96, with its lowest 64 atoms held, in a cell of 1.03 nm² by 27.5 Å, with a dipole correction. Its k-mesh is 2×2 shifted for structures and 3×3 shifted for energies, which are extrapolated from a Gaussian smearing of 0.2 eV. Each energy had a search for lower electronic states. rev-vdW-DF2's also tested for a magnet, and the other methods have spin only where it found one. In a bond or a structure the slab's atoms are marked (s) and the layer's (l), and z is from the slab's highest atom under the layer alone. Atoms count as bonded within 1.22 times the sum of their covalent radii plus 0.1 Å, and hollows of different stacking aren't told apart. Wavenumbers are with the slab held still, so by the reduced mass the stretch of a bond to one of its atoms is too low, by up to about half where that atom is much the lighter. The layer is held still too, so the stretch of a heavy atom's bond to one of its light atoms can be several times too low. The layer's copies are spectators, and whatever the equation names is added to them. Every structure has that same count, which stay whole on the slab but are arranged anew, and its energy is taken against the layer alone, as its own search arranged it, which needn't be the lowest way. What is added can squeeze the spectators into the rest of a small cell, which can cost more than on a wide face at this coverage. Only a metal atom that is added, bare or in a complex, may bond to spectators, and not if one of its ligands is their like. Any other bond to one counts as another species, and so as another step. Whether such a layer would form, or last at a process's temperature, isn't tested here.", "the_layer_alone_in_rev-vdW-DF2": {"copies_by_their_bonds": {"N to 3 Ir": 4}}, "known_errors": ["Against 9 binding energies of H, O and small molecules on Ru, Rh and Ir, derived from measurements, the mean absolute error was 0.33 eV (29% of the mean size) in rev-vdW-DF2, 0.49 (43%) in r²SCAN+rVV10, 0.33 (29%) in optB88-vdW and 0.29 (25%) in RPBE. In rev-vdW-DF2, all of them were too strong. RPBE's error is mostly that of NH₃ and two alkanes, which it binds too weakly or not at all. In rev-vdW-DF2, 7 differences between them of over 0.2 eV (0.61 on average) were 25% off, and 100% had the right sign. So rev-vdW-DF2 missed our pass mark (0.2 eV and 25%, with differences under 50% off and 85% right in sign). Trends between faces are barely tested. No measured case had a halogen, a precursor or a large ligand, or was on Mo or a compound.", "In all 26 whole reactions that were checked against tabulated enthalpies (of metal halides, carbonyls and RuO₄), all four methods put the way from the gaseous precursor to the film too far uphill, by a mean 1.6 to 1.9 eV a molecule (47% to 57% of the mean size). Their spread doesn't show this error, and how it's shared among the steps is unknown.", "That check is of clean faces. Among spectators only two values were checked, water's binding among O on Ru and CO's barrier to burning among O on Rh (with 0.44 of a layer, against the measured 0.5), and the mean absolute error was 0.18 eV (20% of the mean size) in rev-vdW-DF2, 0.33 (37%) in r²SCAN+rVV10, 0.18 (21%) in optB88-vdW and 0.27 (30%) in RPBE. These are too few for a pass.", "A lower arrangement may exist. A fragment that is no step's reactant has seldom had such a start.", "Of 161 random states and tops on covered faces, a search twice as long from another seed found one lower by over 0.1 eV for 29 (18%), by 1.12 eV at most, and only a higher one for 25. It found one for 1 of the 2 that had none.", "In 14 random cases with no spin in the narrower cells, VASP's r²SCAN+rVV10 gave the saddles' heights over their two ends within 0.008 eV of this program's on average (1.0% of their mean size), and 0.04 eV at worst."], "search": "The learned potential PET-MAD relaxed 72 starts, and then 32 changes to the lowest. Another learned potential relaxed the lowest again. DFT relaxed 4 of the proposed structures.", "reaction": "Ir(solid) + HCl(g) → IrCl* + 0.5 H2(g)", "its_energy_eV": {"covered": {"rev-vdW-DF2": 0.57, "r²SCAN+rVV10": 0.59, "optB88-vdW": 0.43, "RPBE": 0.65, "range": "0.22 eV, 39% of their mean size (0.16 eV without RPBE)", "signs": "agree"}, "clean": {"rev-vdW-DF2": 0.02, "r²SCAN+rVV10": -0.05, "optB88-vdW": -0.1, "RPBE": 0.11}}, "rise_from_the_clean_face_eV": {"rev-vdW-DF2": 0.56, "r²SCAN+rVV10": 0.64, "optB88-vdW": 0.53, "RPBE": 0.55, "range": "0.11 eV, 19% of their mean size (0.11 eV without RPBE)", "signs": "agree"}, "in_rev-vdW-DF2": {"bonded": "Ir to 3 Ir; Ir to a spectator's N", "bonded_on_the_clean_face": "Ir to 3 Ir", "bonds_to_the_slab_Å": {"Ir1–Ir(s)": [2.5, 2.62, 2.72]}, "own_bonds_Å": {"Ir1–Cl2": 2.21}, "bader_charge_e": 0.18, "bader_charges_e": {"Ir1": 0.54, "Cl2": -0.36}, "work_function_eV": {"the_layer_alone": 5.93, "with_it": 5.99}, "wavenumbers_cm-1": "37 49 106 125 172 387", "to_the_nearest_spectators_Å": ["Ir1–N(l) 1.88", "Ir1–N(l) 4.36", "Ir1–N(l) 4.49"], "structure_Å": "Ir1 0.00 0.00 2.01; Cl2 -0.87 -0.80 3.87; Ir(s) 0.22 -1.78 -0.03; Ir(s) -1.27 0.52 -0.08; Ir(s) 1.57 0.60 0.00; N(l) 0.82 1.62 1.52; N(l) -2.57 -3.40 1.10; N(l) 4.27 -1.02 1.09"}, "run_times": ["a search for a fragment's layers with the learned potential PET-MAD (116 atoms): 1,474 s on 16 vCPUs (AMD EPYC).", "anneals by molecular dynamics, and relaxations with a learned potential, and not DFT (100 atoms): 90 s on one shared H100.", "relaxations with a learned potential, and not DFT, 2 runs (100 to 102 atoms): 1 s each on one shared H100.", "rev-vdW-DF2 relaxation of a slab in our DFT code, 8 runs (100 to 102 atoms): 60 to 601 s each on 16 vCPUs (AMD EPYC, Intel Xeon).", "rev-vdW-DF2 single point on a slab in our DFT code, with a search for lower electronic states, 3 runs (100 to 102 atoms): 98 to 1,080 s each on 16 vCPUs (AMD EPYC, Intel Xeon).", "a search for a fragment's poses with the learned potential PET-MAD (98 atoms): 146 s on 16 vCPUs (AMD EPYC).", "a search for a fragment's poses among spectators with the learned potential PET-MAD (102 atoms): 236 s on 16 vCPUs (AMD EPYC).", "r²SCAN+rVV10 single point on a slab in our DFT code, with a search for lower electronic states, 2 runs (100 to 102 atoms): 194 to 252 s each on 16 vCPUs (AMD EPYC).", "optB88-vdW single point on a slab in our DFT code, with a search for lower electronic states, 2 runs (100 to 102 atoms): 56 to 94 s each on 16 vCPUs (AMD EPYC).", "RPBE single point on a slab in our DFT code, with a search for lower electronic states, 2 runs (100 to 102 atoms): 61 to 63 s each on 16 vCPUs (AMD EPYC).", "rev-vdW-DF2 force constants of an adsorbate by finite differences in our DFT code (102 atoms): 496 s on 16 vCPUs (Intel Xeon)."]}